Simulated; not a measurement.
{"formula": "Rb2V3F8", "space_group": "C2/m", "property": "refractive index and optical absorption", "method": {"name": "r²SCAN+U by independent particles, moved to HSE06's gap, without excitons, local fields, phonons or spin–orbit coupling", "program": "dft", "known_error": "We have no test on magnets, and in our tests on 54 other crystals with direct gaps over 1.2 eV, it missed the refractive index measured below the gap by 3% on average."}, "notes": ["In a magnet one shift for all transitions is crude, and those within an ion's own shell, which colour many such crystals, are missing.", "The onsets share the error of HSE06's gap. In our tests on 44 magnetic insulators of 3d metals, HSE06 missed the measured gap, mostly an edge of absorption, by 0.7 eV on average, and was usually too wide.", "The remaining notes are on the crystal's structure and ground state.", "In our tests on five chlorides and bromides, the gap in r²SCAN with a U was up to 1.5 eV too narrow. We have tested no fluoride, whose gap may be several eV too narrow.", "r²SCAN+U can choose the wrong magnetic order, or give one to a crystal that really has none."], "caution": "The crystal's structure or ground state is in some doubt; see the notes after the results.", "values": {"refractive_index_at_long_wavelengths": 1.47, "electronic_permittivity": 2.15, "refractive_index_at_589_nm": 1.48, "birefringence_at_long_wavelengths": 0.006, "birefringence_at_589_nm": 0.007, "abbe_number": 60, "onset_of_direct_absorption_at_1_per_μm_eV": 4.4, "onset_above_band_gap_eV": 1.42, "onset_of_direct_absorption_at_10_per_μm_eV": 8.66, "direct_absorption_at_589_nm_per_μm": 0, "efficiency_of_an_ideal_solar_cell_0.5_μm_thick_by_direct_absorption_percent": 0.2}, "structure": {"cell": {"a": 13.043, "b": 6.553, "c": 5.505, "beta": 108.54}, "sites": [["Rb", "4i", 0.2753, 0, 0.83], ["V", "2a", 0, 0, 0], ["V", "4h", 0, 0.2542, 0.5], ["F", "4i", 0.0844, 0, 0.4028], ["F", "4i", 0.407, 0, 0.5416], ["F", "8j", 0.0908, 0.217, 0.8835]], "relaxed_in": "r²SCAN+U (U = 1 eV on V)", "starting_structure": "a calculated one from the Alexandria database"}, "ground_state": {"method": "r²SCAN+U", "program": "dft", "energy_above_hull_meV_per_atom": 73, "magnetic_order": "ferrimagnetic", "kind_of_order_is_decided_in_this_method": false}, "notes_on_the_results": {"notes": ["Every transition is moved up by 0.91 eV, which makes the least direct gap 2.98 eV, as in HSE06. That is also its band gap.", "The transition across r²SCAN+U's least direct gap, at Γ, is forbidden or nearly so: its Kane energy 2|p|²/m is under 0.01 eV. No transition at that point up to 3.0 eV higher has a mean Kane energy of 1 eV.", "Direct absorption that is under 1 per μm, but can still matter in a thick piece, begins at the least direct gap of 2.98 eV.", "Some polarisation reaches 1 per μm at 4.26 eV, and each has done so by 4.93 eV. But they don't all reach it at once until 5.37 eV.", "Up to 10 eV, the mean ε₂, smoothed by 0.1 eV, has a peak of 0.35 at 5.9 eV.", "Sunlight (AM1.5G) offers 2.0 mA/cm² above the band gap of 2.98 eV, of which a film 500 nm thick on a mirror, with no reflection at its front, absorbs 0.1. With only the radiative loss of a perfect absorber with that gap, a film's efficiency would be 0.2%.", "The remaining notes are on the crystal's structure and ground state.", "The magnetic order is undecided, since the lowest states are too close to rank with confidence.", "The gap depends on the order: in r²SCAN+U and on the same k-points, another state, with opposed spins and no net moment, has a gap that is 0.06 eV wider."]}, "run_times": {"this_property": ["HSE06 single point with band energies (13 atoms, 32 k-points, bands at 4 k-points, spin-polarised): 35 s on 16 vCPUs (Intel Xeon).", "r²SCAN+U single point with independent-particle optics (13 atoms, 192 k-points, 119 bands, k·p interpolation between the k-points, spin-polarised): 69 s on 16 vCPUs (Intel Xeon).", "r²SCAN+U single point with independent-particle optics (13 atoms, 192 k-points, 1 k-point for the optics, 36 empty bands, spin-polarised): 41 s on 16 vCPUs (Intel Xeon).", "Together these used 39 vCPU-minutes."]}}